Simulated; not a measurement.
{"formula": "VMn2Si6", "space_group": "C222", "property": "magnetocrystalline anisotropy and orbital moments", "method": {"name": "r²SCAN with spin–orbit coupling, in the projected form, by second variation, summed by tetrahedra, without the spins' canting", "program": "dft", "known_error": "On 20 ferromagnetic metals in our tests, given their measured structures and orders, it had the measured easy direction for 16 and the anisotropy constant within a factor of two for 10, but another order can reverse its sign. r²SCAN has no unique form for spins that can tilt. On 60 random magnets with small cells, in the DFT code but with smearing, older PAW data and coarser k-meshes, the spin–orbit part in its multicollinear form, which we trust less, differed from the projected form's by a median of 21%, and had the other sign for 6."}, "notes": ["The anisotropy is for 0 K, and includes the dipolar energy. We haven't tested the orbital moments against measurements.", "The remaining notes are on the crystal's structure and ground state.", "r²SCAN can give a metal moments that are too large, or that the real one lacks, and can choose the wrong order."], "structure": {"cell": {"a": 4.421, "b": 7.528, "c": 6.357}, "sites": [["V", "2a", 0, 0, 0], ["Mn", "4k", 0.25, 0.25, 0.667], ["Si", "4g", 0, 0.3328, 0], ["Si", "8l", 0.2491, 0.4158, 0.3346]], "relaxed_in": "r²SCAN", "starting_structure": "a calculated one from the Alexandria database"}, "values": {"anisotropy_constant_MJ_per_m3": 0.082, "anisotropy_energy_meV_per_magnetic_atom": 0.027, "easy_axis": "b", "hard_axis": "c", "direction_is_clear_of_the_k_point_error": true, "orbital_moments_μB": {"spins along b": {"Mn": -0.002}, "spins along a": {"Mn": 0.004}}}, "ground_state": {"method": "r²SCAN", "program": "dft", "energy_above_hull_meV_per_atom": 57, "magnetic_order": "antiferromagnetic"}, "notes_on_the_results": {"notes": ["In the calculated order, spins are parallel out to 3.07 Å, and opposed in all of the Mn–Mn pairs at 4.32 Å and in all at 4.37 Å. The real crystal's pattern can be another.", "Spin–orbit coupling is added to the collinear state by second variation. In r²SCAN the spin moments within atomic spheres are Mn ±1.19 μB.", "The easiest direction is b. Spins along a cost 0.0271 meV per magnetic atom more, and along c, the hardest, 0.0313. The barrier between the first two is K = 0.082 MJ/m³, to within about 0.001 from the k-points and how they are summed.", "In meV per magnetic atom, the energy along a less that along b is made of +0.0352 from spin–orbit coupling in second variation with smearing, +0.0003 from removing the smearing and −0.0083 from the dipolar fields between the atoms (without a sample's shape). Half the change in each element's spin–orbit energy is V −0.0047, Mn +0.0421, Si −0.0026. That splits what two elements cause together equally between them, and would add up to the first part if second order were exact.", "Orbital moments are means over a site's atoms, projected on orthogonalised (Löwdin) atomic orbitals, in second variation, and positive where parallel to the atom's spin.", "The dipolar part is summed over the spin density of the run without spin–orbit coupling. It leaves out each atom's field on itself, taking an atom to be all the points that lie nearest to it.", "In its projected form, r²SCAN sees the spin density only along the direction that is being tested, so a tilt of the spins away from that direction has no exchange field. Symmetry lets the spins cant when they lie along some of these directions. The projected form leaves out the energy of that canting, which can exceed the whole anisotropy, and reverse its sign.", "The finest k-mesh has 1,800 points. The directions' energies are summed on it by tetrahedra, which have no smearing but converge more slowly with the k-mesh. The density, the spin and orbital moments and the elements' shares have a Gaussian smearing of 0.1 eV. The PAW data and the cutoff, of 528 eV, are the defaults of the DFT code."]}, "run_times": {"this_property": ["r²SCAN single point (18 atoms, 225 k-points, spin-polarised): 1.8 min on 4 vCPUs (Intel Xeon).", "NumPy and SciPy, dipolar sum over the spin density: 22 s on 4 vCPUs (Intel Xeon).", "r²SCAN single point with force-theorem magnetic anisotropy, continued from the converged state (18 atoms, 225 k-points, 1,800-point k-mesh for the non-self-consistent bands, spin-polarised): 18 min on 4 vCPUs (Intel Xeon).", "Together these used 83 vCPU-minutes."]}}